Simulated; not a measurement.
{"formula": "LaRhSn5", "space_group": "P4/mmm", "property": "optical response and colour of a metal", "method": {"name": "r²SCAN", "program": "dft", "known_error": "In our tests on 21 metals, its reflectance near 633 nm missed the measured one by 4 percentage points in the median, but by 19 to 28 in copper, TiN and AuAl₂, and in an earlier test by 38 in VN."}, "notes": ["The spectrum is that of independent particles, without local fields or spin–orbit coupling. The free electrons' damping isn't calculated, but taken as 0.1 eV. The transitions between bands are smeared by 0.1 eV, and their lifetimes, which would smooth peaks and dips, are left out.", "A reflectance is a flat surface's at normal incidence, and the colour is that of its mirror reflection in daylight. They and ε are means over polarisations. The film is free-standing and has that mean ε, and the sunlight is AM1.5G. The sphere is far smaller than the wavelength, and a value for a range is a mean over photon energy. The dip is the lowest clear local minimum from 390 to 750 nm, and its place is only rough.", "r²SCAN misplaces the f levels of La, so the transitions from or to them are unreliable.", "The lowest plasmon is taken as the first energy at which ε₁ rises through zero with an ε₂ under 2, or under 5 if that zero is sharp. The strongest peak of energy loss can lie far higher. Over 8 eV ε₁ often grazes zero, so the plasmon can be many eV wide, and another zero could have counted. Its energy hasn't been tested against measurement.", "The remaining notes are on the crystal's structure and ground state.", "r²SCAN puts grey tin, the reference for Sn, about 0.1 eV per atom too far below white tin, the metal (against the real difference in Mehl et al., arXiv:2010.07168). So a metal's formation energy can be about 0.1 eV too high for each Sn atom, as our fit to measured intermetallics also finds, with a wide scatter. That changes its energy above the hull only where elemental Sn is a competing phase."], "values": {"unscreened_plasma_energy_of_free_electrons_eV": 4.21, "least_unscreened_plasma_energy_over_polarisations_eV": 3.7, "polarisation_of_plasmon_and_onset": "across c", "lowest_plasmon_eV": 14.19, "interband_onset_eV": null, "reflectance_percent": {"450 nm": 60, "550 nm": 63, "633 nm": 63, "650 nm": 62}, "permittivity_at_633_nm": {"ε1": -3.9, "ε2": 30}, "dip_in_reflectance": {"wavelength_nm": 440, "reflectance_percent": 60}, "interband_ε2": {"0.5 eV": 54, "0.75 eV": 55, "1 eV": 53, "1.25 eV": 44, "1.5 eV": 38, "2 eV": 30, "3 eV": 18, "5 eV": 6.2}, "plasmonic_quality_−ε1/ε2_at_633_nm": 0.13, "colour_CIELAB": {"L*": 84, "a*": 0, "b*": 2, "C*": 2}, "sunlight_absorbed_by_an_opaque_piece_percent": 34, "daylight_through_a_10_nm_film_percent": 15, "width_of_hyperbolic_range_eV": 0.0, "absorption_of_a_small_sphere_in_water_um2_per_um3": {"400 to 700 nm": 12, "700 to 1350 nm": 3.5}, "mean_interband_ε2_from_800_to_2500_nm": 49}, "structure": {"cell": {"a": 4.71, "c": 7.824}, "sites": [["La", "1a", 0, 0, 0], ["Rh", "1b", 0, 0, 0.5], ["Sn", "1c", 0.5, 0.5, 0], ["Sn", "4i", 0, 0.5, 0.3083]], "relaxed_in": "r²SCAN", "starting_structure": "a calculated one from the Alexandria database"}, "ground_state": {"method": "r²SCAN", "program": "dft", "energy_above_hull_meV_per_atom": 79, "magnetic_order": "none"}, "notes_on_the_results": {"notes": ["The free electrons' plasma energy is 4.21 eV (4.4 across c and 3.7 along c). The plasmon is given for light polarised across c, where the crystal conducts best. With the transitions between bands, the lowest plasmon lies at 14.19 eV, where that polarisation's ε₁ rises through zero and ε₂, with the free electrons' part, is 0.45.", "For light polarised across c, the ε₂ of the transitions between bands is already over 1 at 0.3 eV, the lowest energy that is looked at, so no onset is given. A clear window, in which it stays under 1 just above the plasmon, is looked for only where the plasmon lies under 5 eV.", "At 633 nm, depending on the polarisation, it reflects 62% across c and 64% along c, a contrast of 3 points by the unrounded values.", "The absorption of a small sphere of it in water has no strong, clear peak between 0.5 and 5 eV, but rises to 86 μm² per μm³ by 5 eV. The sphere's plasmon needs ε₁ near −3.5 and a small ε₂.", "From 0.61 eV to 1.67 eV, ε₁ is negative for one polarisation and positive for another, and that is the widest of several such stretches. But to count as hyperbolic it has to be larger in size than ε₂ in both, and no such range is 0.05 eV wide. Within that stretch it comes nearest at 1.12 eV, where ε is −16 + 48i across c and 18 + 52i along c."]}, "run_times": {"this_property": ["r²SCAN single point with independent-particle optics (7 atoms, 384 k-points, 192-point k-mesh for the optics, 117 bands, k·p interpolation between the k-points): 54 s on 4 vCPUs (AMD EPYC)."]}}